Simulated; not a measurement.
{"material": "amorphous C₅₆Si₂₀H₁₄N₁₀ at 1.980 g/cm³", "family": "covalent amorphous films", "design": {"base": "C", "second": "N", "second_percent": 10, "third": "H", "third_percent": 14, "fourth": "Si", "fourth_percent": 20, "packing": 70}, "nominal_atomic_percent": {"C": 56.0, "H": 14.0, "N": 10.0, "Si": 20.0}, "method": "One cell of this glass, which learned potentials quenched from the melt and DFT then relaxed. One cell's values scatter about the glass's. Springs hindered gas molecules from forming while it was hot, and where there is Si they also hinder any O from bonding to C or H. The density is an input. So fast a quench leaves far more dangling bonds than a real film has, and the composition may really crystallise or unmix. VASP then calculated the cells in r²SCAN+rVV10 at one k-point, without spin. A cell counts as relaxed if no force is over 0.15 eV/Å. A learned potential proposes how the ions follow a strain or a field, and directions in which it slides are pinned. That can leave one cell's modulus a fifth too high. The moduli are Voigt's averages, an upper bound. Neighbours are counted within 0.4 Å of the sum of their covalent radii but not across four-membered rings, and their means are over the atoms other than hydrogen. The mean bond length averages each kind of bond's median, and leaves out bonds to hydrogen. The formation energy is from the elements' crystals and molecules, whose runs had their own cutoff and k-meshes, with no correction. The electrons' responses are plain r²SCAN's. The spectrum is of independent electrons on a finer mesh, with the empty bands raised by HSE06's shift. The index is at 633 nm, from ε∞ in a finite field, with that spectrum's dispersion. A defect's absorption can pull a cell's index below √ε∞.", "check_against_measurements": {"summary": "Against measurements on deposited films, at their measured densities, this method's mean error, and its root-mean-square error in a change, were: Young's modulus 15% high and 31% (9 cases, and 4 with no value); index 31% high and 76% (10 cases, and 7 with no value); dielectric constant κ 4% low and 23% (13 cases, and 1 with no value). Over amorphous materials of all sorts, they were 1% high and 2% for 50 bond lengths, and 1% high and 13% for 53 coordination numbers. The index did no better than predicting no change. No formation energy or thermal conductivity was compared.", "properties": {"Young's modulus": {"bar": "missed, with an error in a change of 31%, against a bar of 22% and 143% for predicting no change", "least_change_taken_as_resolved": "37%"}, "dielectric constant κ": {"bar": "missed, with an error in a change of 23%, against a bar of 15% and 40% for predicting no change", "least_change_taken_as_resolved": "27%"}, "mean bond length": {"bar": "missed, with an error in a change of 2.7% among films, against a bar of 2% and 22% for predicting no change", "least_change_taken_as_resolved": "4%"}, "mean coordination number": {"bar": "missed, with an error in a change of 13% (15% among films), against a bar of 10% and 69% for predicting no change", "least_change_taken_as_resolved": "17%"}}, "failed": {"refractive index": "an error in a change of 76%, against a bar of 3.5% and 18% for predicting no change"}}, "atoms_in_the_cell": {"C": 61, "H": 15, "N": 11, "Si": 22}, "density_g_per_cm3": 1.98, "youngs_modulus_gpa": 113.033, "mean_coordination": 3.266, "mean_bond_length_angstrom": 1.651, "formation_energy_ev_per_atom": 0.123, "pressure_gpa": 0.148, "bulk_modulus_gpa": 72.338, "shear_modulus_gpa": 45.593, "hse06_gap_between_levels_at_gamma_ev": 0.412, "failures": ["It gave no response to a field. Its ε∞ was very uneven or far too large, as a level in the gap can make it, and is left out."], "structure_from_the_learned_potential": {"cubic_cell_side_angstrom": 10.842, "positions_angstrom": {"C": [[7.084, 4.332, 10.768], [9.542, 4.968, 0.661], [1.144, 7.931, 8.626], [3.428, 9.343, 9.542], [9.309, 2.773, 9.594], [2.147, 5.423, 5.418], [10.775, 5.189, 0.948], [9.256, 7.614, 9.629], [0.833, 0.993, 2.334], [7.45, 10.377, 10.062], [8.109, 2.215, 1.994], [5.295, 10.722, 3.396], [6.446, 9.748, 10.593], [4.629, 1.324, 9.617], [7.855, 7.264, 9.786], [1.734, 0.491, 9.863], [10.182, 9.921, 2.493], [5.443, 9.567, 4.336], [6.695, 9.037, 4.69], [4.485, 8.279, 6.154], [5.95, 7.471, 8.027], [7.84, 9.302, 3.881], [10.523, 1.863, 2.515], [9.039, 8.539, 4.077], [8.174, 7.845, 6.222], [2.121, 9.919, 9.55], [6.775, 1.604, 2.22], [6.861, 8.248, 5.852], [10.11, 8.662, 3.137], [10.474, 7.104, 5.484], [10.49, 3.254, 9.183], [8.432, 0.174, 9.505], [0.306, 7.703, 3.192], [1.703, 6.082, 6.636], [2.413, 7.361, 8.526], [0.344, 6.858, 4.313], [9.245, 1.289, 2.206], [6.63, 0.379, 2.839], [1.347, 5.812, 4.221], [9.25, 7.842, 5.295], [0.07, 7.417, 7.855], [8.359, 7.477, 7.544], [5.748, 7.971, 6.699], [3.561, 8.032, 9.02], [1.175, 5.223, 1.418], [9.055, 10.777, 2.453], [4.847, 7.173, 8.984], [10.388, 3.158, 3.094], [3.683, 5.216, 10.456], [2.577, 6.188, 7.726], [1.014, 9.178, 9.196], [0.632, 10.457, 2.248], [4.344, 9.018, 5.012], [6.259, 3.731, 10.033], [4.404, 6.226, 0.321], [9.583, 7.586, 8.29], [0.41, 6.784, 6.655], [7.793, 10.37, 2.981], [5.179, 7.106, 10.448], [3.222, 4.555, 5.27], [7.287, 7.298, 8.42]], "H": [[0.287, 3.885, 9.789], [9.983, 7.662, 10.428], [3.342, 9.245, 4.672], [9.425, 0.036, 9.933], [0.039, 9.644, 9.204], [3.408, 0.408, 5.366], [2.44, 2.931, 9.057], [9.328, 1.443, 7.255], [1.782, 8.42, 0.848], [3.592, 7.96, 6.656], [0.027, 3.042, 8.186], [1.087, 0.503, 10.745], [5.895, 2.217, 2.056], [8.73, 5.369, 6.081], [1.05, 0.785, 9.056]], "N": [[7.9, 5.085, 3.569], [2.642, 2.586, 0.715], [5.147, 2.297, 5.561], [5.414, 6.621, 3.294], [4.495, 3.849, 7.934], [8.067, 3.006, 5.04], [7.487, 6.994, 1.446], [6.246, 4.493, 6.086], [3.754, 4.57, 2.289], [3.437, 2.118, 3.44], [6.897, 2.192, 7.735]], "Si": [[0.943, 4.252, 3.188], [4.246, 6.197, 2.187], [7.68, 4.756, 5.286], [2.941, 1.887, 9.966], [8.411, 1.649, 8.396], [2.618, 1.485, 2.058], [6.728, 2.722, 6.076], [4.756, 10.504, 10.328], [6.643, 7.969, 0.169], [8.62, 3.307, 0.397], [5.488, 2.63, 8.774], [4.619, 3.915, 6.202], [8.038, 5.898, 0.22], [1.848, 6.727, 2.526], [6.92, 6.263, 2.85], [4.012, 10.479, 1.838], [3.947, 5.343, 8.648], [3.095, 3.757, 3.636], [2.049, 9.227, 2.085], [2.82, 4.261, 0.862], [4.339, 1.177, 4.531], [8.612, 3.409, 3.444]]}}, "structure_relaxed_by_dft": {"cubic_cell_side_angstrom": 10.842, "positions_angstrom": {"C": [[7.079, 4.343, 10.829], [9.585, 5.03, 0.668], [1.148, 7.923, 8.619], [3.439, 9.354, 9.545], [9.339, 2.909, 9.534], [2.141, 5.398, 5.416], [0.003, 5.225, 0.867], [9.25, 7.6, 9.638], [0.827, 0.92, 2.35], [7.424, 10.463, 10.173], [8.122, 2.187, 2.02], [5.298, 10.687, 3.372], [6.428, 9.755, 10.604], [4.612, 1.332, 9.606], [7.837, 7.272, 9.779], [1.715, 0.5, 9.822], [10.171, 9.829, 2.415], [5.44, 9.527, 4.312], [6.693, 9.015, 4.682], [4.476, 8.265, 6.15], [5.941, 7.475, 8.032], [7.838, 9.27, 3.864], [10.531, 1.804, 2.537], [9.028, 8.486, 4.045], [8.177, 7.837, 6.217], [2.117, 9.918, 9.545], [6.783, 1.582, 2.203], [6.861, 8.233, 5.85], [10.072, 8.563, 3.075], [10.465, 7.064, 5.486], [10.442, 3.491, 9.038], [8.381, 0.413, 9.791], [0.193, 7.535, 3.117], [1.719, 6.071, 6.637], [2.429, 7.357, 8.523], [0.284, 6.765, 4.307], [9.26, 1.244, 2.2], [6.63, 0.35, 2.807], [1.335, 5.767, 4.219], [9.251, 7.811, 5.286], [0.078, 7.389, 7.863], [8.359, 7.477, 7.549], [5.741, 7.968, 6.701], [3.566, 8.035, 9.037], [1.243, 5.185, 1.37], [9.059, 10.708, 2.394], [4.855, 7.188, 8.997], [10.403, 3.146, 3.067], [3.796, 5.13, 10.449], [2.598, 6.176, 7.739], [1.012, 9.17, 9.202], [0.629, 10.373, 2.205], [4.333, 8.982, 4.986], [6.165, 3.815, 10.102], [4.452, 6.194, 0.333], [9.582, 7.548, 8.304], [0.423, 6.759, 6.668], [7.795, 10.329, 2.947], [5.178, 7.113, 10.461], [3.221, 4.526, 5.258], [7.282, 7.3, 8.422]], "H": [[0.233, 4.177, 9.598], [9.956, 7.686, 10.457], [3.329, 9.193, 4.633], [8.988, 0.75, 10.638], [0.033, 9.64, 9.232], [3.468, 0.336, 5.395], [2.418, 2.969, 9.087], [9.331, 1.324, 7.285], [1.783, 8.312, 0.821], [3.581, 7.967, 6.663], [10.768, 3.302, 8.013], [1.026, 0.52, 10.675], [5.911, 2.211, 2.02], [8.757, 5.382, 6.096], [1.082, 0.804, 8.975]], "N": [[7.92, 5.081, 3.571], [2.628, 2.549, 0.743], [5.187, 2.279, 5.541], [5.443, 6.616, 3.284], [4.523, 3.825, 7.913], [8.109, 3.001, 5.051], [7.532, 7.053, 1.454], [6.267, 4.486, 6.065], [3.812, 4.524, 2.287], [3.41, 2.077, 3.472], [6.938, 2.204, 7.753]], "Si": [[0.95, 4.236, 3.142], [4.279, 6.159, 2.2], [7.716, 4.753, 5.291], [2.92, 1.893, 9.972], [8.457, 1.669, 8.431], [2.608, 1.435, 2.08], [6.763, 2.713, 6.085], [4.731, 10.525, 10.363], [6.658, 7.985, 0.178], [8.66, 3.363, 0.412], [5.515, 2.646, 8.803], [4.647, 3.901, 6.183], [8.045, 5.916, 0.225], [1.823, 6.75, 2.525], [6.956, 6.273, 2.838], [4.023, 10.425, 1.828], [3.984, 5.305, 8.647], [3.102, 3.729, 3.621], [2.073, 9.173, 2.029], [2.862, 4.223, 0.851], [4.353, 1.153, 4.545], [8.63, 3.399, 3.432]]}}, "run_times": ["melt and quenches on learned NEPs in LAMMPS, and an anneal on PET-MAD-S 1.6, 6 runs (109 to 113 atoms): 5,075 to 5,679 s each on 4 vCPUs (AMD EPYC).", "r²SCAN+rVV10 relaxation in VASP, 5 runs (109 to 110 atoms): 399 to 2,760 s each on 16 vCPUs (AMD EPYC, Intel Xeon).", "r²SCAN response to a field in VASP, with no result, 2 runs: 77 to 293 s each on 16 vCPUs (AMD EPYC).", "r²SCAN+rVV10 elastic constants in VASP, 5 runs (109 to 110 atoms): 851 to 1,136 s each on 16 vCPUs (AMD EPYC, Intel Xeon).", "HSE06 levels in VASP, 3 runs (109 atoms): 85 to 118 s each on 16 vCPUs (AMD EPYC).", "r²SCAN optical spectrum in VASP, 3 runs (109 atoms): 399 to 747 s each on 16 vCPUs (AMD EPYC, Intel Xeon).", "r²SCAN response to a field in VASP (109 atoms): 2,422 s on 16 vCPUs (AMD EPYC).", "a step, with no result: 10,999 s on 16 vCPUs (AMD EPYC).", "r²SCAN+rVV10 force constants in VASP (109 atoms): 536 s on 16 vCPUs (Intel Xeon)."]}